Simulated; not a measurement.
{"formula": "La3N2", "space_group": "P-3m1", "property": "Bader charges", "method": {"name": "r²SCAN+rVV10, with Bader's analysis of the density", "program": "our DFT code", "known_error": "In our tests on over 100 crystals, our DFT code's and VASP's mean charges of an element differed by 0.01 e in the median, and by about 0.3 e at most, in perchlorates, where our DFT code's match a calculation with all the electrons."}, "notes": ["Sites are numbered by element in the order of the structure's list, and are given only where an element's atoms differ by 0.05 e or more.", "A Bader charge is not an oxidation state: in a salt it's usually smaller, and in an alloy it also counts how the atoms share the space.", "Our own script averages the atoms' charges, and gives any maximum of the density on a bond between two like atoms of a non-metal or metalloid to those atoms.", "Electrons between the atoms, as in an electride, count as an atom's unless the density has a maximum there."], "caution": "The crystal's structure or ground state is in some doubt; see the notes after the results.", "structure": {"cell": {"a": 3.715, "c": 9.617}, "sites": [["La", "1a", 0, 0, 0], ["La", "2d", "1/3", "2/3", 0.3018], ["N", "2d", "1/3", "2/3", 0.8284]], "relaxed_in": "r²SCAN+rVV10", "starting_structure": "a calculated one from the Open Quantum Materials Database"}, "values": {"mean_charges_e": {"La": 1.27, "N": -1.82}, "charges_of_unlike_sites_e": {"La1": 1.52, "La2": 1.14}, "mean_basin_volumes_Å3": {"La": 26.9, "N": 15.8}, "electrons_outside_the_atoms_per_formula_unit": 0.16}, "ground_state": {"method": "r²SCAN+rVV10", "program": "our DFT code", "energy_above_hull_meV_per_atom": 3, "magnetic_order": "ferromagnetic", "kind_of_order_is_decided_in_this_method": false}, "notes_on_the_results": {"notes": ["The density has maxima away from the nuclei, whose 0.16 electrons per formula unit belong to no atom.", "The basins leave out 2% of the cell, where the density is under 0.001 electrons per bohr³ or belongs to no atom.", "The remaining notes are on the crystal's structure and ground state.", "The magnetic order is undecided, since a rougher run with opposed spins, which are slight within the atomic spheres, ended near or below parallel spins and wasn't followed up. DFT often gives a metal weak moments that the real one lacks, so this one's may not be real."]}, "run_times": {"this_property": ["Our DFT code, r²SCAN+rVV10 single point with Bader charges (5 atoms, 845 k-points, spin-polarised): 49 s on 4 vCPUs (AMD EPYC)."]}}